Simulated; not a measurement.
{"formula": "FeSn2O2Cl2", "space_group": "C2/m", "property": "Bader charges", "method": {"name": "r²SCAN+U+rVV10 (U = 2.5 eV on Fe), with Bader's analysis of the density", "program": "our DFT code", "known_error": "In our tests on over 100 crystals, our DFT code's and VASP's mean charges of an element differed by 0.01 e in the median, and by about 0.3 e at most, in perchlorates, where our DFT code's match a calculation with all the electrons."}, "notes": ["A Bader charge is not an oxidation state: in a salt it's usually smaller, and in an alloy it also counts how the atoms share the space.", "Our own script averages the atoms' charges, and gives any maximum of the density on a bond between two like atoms of a non-metal or metalloid to those atoms.", "The values leave out spin–orbit coupling.", "The remaining notes are on the crystal's structure and ground state.", "In our tests on oxides, the gap in r²SCAN with a U missed measured ones by 0.5 eV on average, and was about as often too wide as too narrow.", "r²SCAN+U+rVV10 can choose the wrong magnetic order, or give one to a crystal that really has none."], "values": {"mean_charges_e": {"Fe": 1.39, "Sn": 1.39, "O": -1.34, "Cl": -0.74}, "mean_basin_volumes_Å3": {"Fe": 10.2, "Sn": 23.1, "O": 12.9, "Cl": 27.0}}, "structure": {"cell": {"a": 11.759, "b": 3.591, "c": 7.802, "beta": 124.32}, "sites": [["Fe", "2a", 0, 0, 0], ["Sn", "4i", 0.1844, 0, 0.7697], ["O", "4i", 0.1902, 0, 0.057], ["Cl", "4i", 0.4229, 0, 0.7256]], "relaxed_in": "r²SCAN+U+rVV10 (U = 2.5 eV on Fe)", "starting_structure": "a calculated one from the Alexandria database"}, "ground_state": {"method": "r²SCAN+U+rVV10", "program": "our DFT code", "energy_above_hull_meV_per_atom": 0, "magnetic_order": "antiferromagnetic"}, "run_times": {"this_property": ["Our DFT code, r²SCAN+U+rVV10 single point with Bader charges (14 atoms, 144 k-points, spin-polarised): 35 s on 16 vCPUs (Intel Xeon)."]}}